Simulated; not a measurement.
{"formula": "ZnMoTeO6", "space_group": "P2_12_12", "property": "point defect", "of": {"defect": "N on O's site", "site": ["O", "4c", 0.2367, 0.1772, 0.2068]}, "method": {"name": "r²SCAN+rVV10 supercell at one k-point, searched from several starting structures in PBEsol, corrected for its size, and set against HSE06's band edges", "program": "VASP 6.6.1, with our DFT code for the band edges and the permittivity, and pydefect 0.10.1 for the correction", "known_error": "Twenty-four acceptors' levels were 0.26 eV from measured ones on average, and mostly too deep, and localised holes were up to 0.8 eV too deep; formation energies were 0.5 eV off for Schottky and Frenkel pairs, nearly all in halides, and a like calculation of neutral oxygen vacancies was 0.8 eV off."}, "notes": ["Charges from +3 to −1 were calculated, in a supercell of 72 atoms whose images lie 10.3 Å apart. There, at one mean-value k-point, away from Γ, VASP relaxed 18 defect structures with PBEsol, and then, with r²SCAN+rVV10, the best at each charge that the defect held. A relaxation stops, often at its first step in the second functional, once it is predicted to gain under 4 meV more in the first or 8 meV in the second, and that gain is counted. One that runs out of steps may have up to 50 meV left. The size correction (after Kumagai and Oba) uses a static permittivity of 7 to 23 by axis. Of three sites it is on the one that is lowest at a charge of −1, by 0.25 and 0.42 eV in PBEsol. Its other charges were started only there, and on another site its levels may differ.", "N₂ and O₂ are taken as no richer than at 1000 K and 1 bar, and all else is at 0 K.", "The remaining notes are on the crystal's structure and ground state.", "In a wide-gap oxide of Ti, V, Nb, Ta, Mo or W, the gap in r²SCAN+rVV10 is typically 0 to 15% below the measured edge of absorption, by our tests."], "caution": "Some of these results are doubtful; see the notes after them.", "values": {"host_band_gap_eV": 4.13, "stable_charges": [3, 1, 0, -1], "further_charges_may_be_stable": true, "transition_levels": [{"charges": "+3/+1", "above_valence_band_eV": 1.12, "below_conduction_band_eV": 3.01}, {"charges": "+1/0", "above_valence_band_eV": 1.26, "below_conduction_band_eV": 2.87}, {"charges": "0/-1", "above_valence_band_eV": 1.33, "below_conduction_band_eV": 2.8, "kind": "hole localised at the defect"}], "formation_energy_with_fermi_level_at_valence_band_top_eV": {"+3": 0.41, "+2": 1.55, "+1": 2.65, "0": 3.91, "-1": 5.24}, "formation_energy_with_fermi_level_in_mid_gap_eV": 3.18, "growth_for_these_energies": {"favours_the_defect": "most", "chemical_potentials_from_elements_at_0_K_eV": {"N": -1.03, "O": -1.68}, "in_equilibrium_with": ["the phases into which the crystal would decompose, in its place", "N₂ gas at 1000 K and 1 bar", "elemental Te", "solid TeO₂ from the Materials Project"]}, "unpaired_electrons": {"+3": 2, "+1": 0, "0": 1, "-1": 0}, "capture_of_a_carrier": {"charge_before": 0, "captures": "electron", "zero_phonon_line_eV": 2.8, "relaxation_energy_eV": 0.82, "mean_phonon_energy_meV": 59, "huang_rhys_factor": 13.9, "classical_barrier_to_nonradiative_capture_eV": 1.18, "emission_peak_if_radiative_eV": 1.97, "emission_width_at_300_K_eV": 0.58}}, "structure": {"cell": {"a": 5.019, "b": 5.241, "c": 8.812}, "sites": [["Zn", "2a", 0, 0, 0.0237], ["Mo", "2b", 0, 0.5, 0.6892], ["Te", "2b", 0, 0.5, 0.2478], ["O", "4c", 0.1523, 0.2845, 0.5721], ["O", "4c", 0.2238, 0.6745, 0.1072], ["O", "4c", 0.2367, 0.1772, 0.2068]], "relaxed_in": "r²SCAN+rVV10", "starting_structure": "a measured one from the Crystallography Open Database"}, "ground_state": {"method": "r²SCAN+rVV10", "program": "our DFT code", "energy_above_hull_meV_per_atom": 13, "magnetic_order": "none"}, "notes_on_the_results": {"notes": ["Aligned by the mean electrostatic potential, HSE06's valence-band top lies 0.55 eV below r²SCAN+rVV10's, and its conduction-band bottom 0.33 eV above r²SCAN+rVV10's, whose gap is 3.25 eV with the supercell's settings. These values leave out spin–orbit coupling, which narrows the ground state's gap by 0.03 eV. Unless it is said below, a deep level stays put while those edges move, so its depth changes by that edge's shift.", "The level (+3/+1) takes more than one electron at once, but there the charge +2 lies 0.02 eV higher, so near that a negative U isn't shown. At the level (0/−1) the hole is localised on a single N (one with 1 Mo, 1 Te and 1 Zn neighbours). Its energy is taken from the orbital that it empties, in the distorted cell with that orbital filled, since r²SCAN would spread it out, and moves with the valence-band top from r²SCAN to HSE06.", "At a charge of −1, it has 1 Mo at 1.84 Å, 1 Te at 2.00 Å and 1 Zn at 2.10 Å, where O had 1 Mo at 1.86 Å, 1 Te at 2.10 Å and 1 Zn at 2.21 Å. At a charge of +1, it has 1 Mo at 1.87 Å, 1 Te at 1.93 Å and 1 Zn at 2.19 Å, where O had 1 Mo at 1.86 Å, 1 Te at 2.10 Å and 1 Zn at 2.21 Å, and 2 O atoms have moved 0.8 Å towards the defect's site. At a charge of +3, with two unpaired electrons and 77% of the atoms' spin on one N and one O, it has 1 O at 1.23 Å and 1 Mo at 2.05 Å, where O had 1 Mo at 1.86 Å, 1 Te at 2.10 Å and 1 Zn at 2.21 Å (of which 1 Zn is now 2.72 Å away and 1 Te is now 2.53 Å away), and lies 0.3 Å off the site, and one O atom has moved 1.3 Å towards the defect's site. At a charge of 0 the defect has the localised hole. 52% of its orbital is on one N, with 19% in all on two O and 6% on one Mo nearby. The N's bond to Mo, of 1.84 Å, lengthens by 0.07 Å, its bond to Te, of 2.00 Å, lengthens by 0.10 Å, and its bond to Zn, of 2.10 Å, lengthens by 0.05 Å.", "These energies put the crystal 13 meV per atom above its competing phases of other formulas, which is within the functional's error, so it is taken as level with them, which narrows the chemical potentials' range or fixes them.", "At a charge of 0 the defect can capture an electron from the conduction-band bottom, which frees 2.80 eV. The atoms then move, by 2.4 amu^½ Å in mass-weighted distance, and give 0.82 eV to phonons, so the emission peaks at 1.97 eV. Of that relaxation, 0.29 eV is the correction for the cell's size, mostly for the ions' polarisation beyond it. The motion and its forces are only those within the cell. By the forces that set off that motion, the phonons' mean energy is 59 meV, and so the Huang–Rhys factor is 14. That makes the band 0.52 eV wide at half its height in the cold, and 0.58 eV at 300 K. The two states' parabolas cross 1.2 eV up, which is the classical barrier to capture without light. Any error in HSE06's gap passes into these energies. Stiff modes rule the phonons' mean energy, so the Huang–Rhys factor is a lower bound. The electron is taken from its band's edge, though by this method it first traps itself in this crystal, by 0.55 eV, which would lower the zero-phonon line by as much. In our tests in GaN, this method's emission peaks were 0.15 to 0.9 eV too low.", "At a charge of +3 at least one starting structure didn't settle, or rearranged the whole cell, and is left out.", "By this method a hole also traps itself in the perfect crystal, by 0.52 eV, so no more than the rest of its depth binds it to the defect.", "The charge 0 is stable by only 0.04 eV, which is within this method's error, so it may not be stable at all. No charge more positive than +3 was calculated, though it may reach one, so a level may be missing, and the formation energy too high. Each charge's spin was chosen at a k-point that splits degenerate levels, and in PBEsol unless another came close there, so a higher one may be the true one. Only the nearest neighbours are listed, so longer bonds may be left out. In such a compound of Mo, HSE06's gap may be too wide as well as too narrow, and the levels' depths err with it. The edges' error also passes into the formation energies of charged states, and of those with a shallow or localised carrier."]}, "run_times": {"this_property": ["Our DFT code, r²SCAN single point, 2 runs (18 atoms): 11 s (48 k-points) and 30 s (150 k-points) on 4 vCPUs (Intel Xeon 6975P-C).", "Our DFT code, r²SCAN single point with band energies (18 atoms, 48 k-points, bands at 71 k-points): 10 s on 16 vCPUs (AMD EPYC).", "Our DFT code, r²SCAN single point with band energies, 3 runs (18 atoms): from 12 s (48 k-points, bands at 17 k-points) to 40 s (48 k-points, bands at 46 k-points) on 4 vCPUs (Intel Xeon), summing to 71 s.", "Our DFT code, HSE06 single point with band energies (18 atoms, 24 k-points, bands at 7 k-points): 1.7 min on 16 vCPUs (AMD EPYC).", "Our DFT code, r²SCAN DFPT Γ-point phonons, permittivity and Born charges with their ground state (18 atoms, 48 k-points, further k-points of its own for the field's response): 4.5 min on 4 vCPUs (Intel Xeon Platinum 8488C).", "pydefect, finite-size charge corrections, 26 runs: 2 to 3 s each on 4 vCPUs, summing to 54 s.", "Its runs, timed or not, include those on the perfect crystal, and any on an element, but not those behind its hull of competing phases."]}}